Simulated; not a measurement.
{"formula": "K2TlRhF6", "space_group": "Fm-3m", "property": "spin–orbit splittings at the band edges", "method": {"name": "r²SCAN with spin–orbit coupling", "program": "dft", "known_error": "In our tests on 11 semiconductors with no atom heavier than tellurium, r²SCAN's split-off energies were typically 5% under the measured ones (in Carrier and Wei, arXiv:cond-mat/0403409), while its gaps are usually too narrow, and its spin splittings have had only one test against measurement (Sakano et al., arXiv:1205.3005)."}, "notes": ["The bands, and so the gap, were made self-consistent with spin–orbit coupling, with no atom moved.", "The crystal has an inversion, which with time reversal keeps every level twofold, so no band's spins are split.", "The remaining notes are on the crystal's structure and ground state.", "In our tests on compounds of Rh, Ir, Pd, Pt or Au with oxygen or a halogen, the gap in r²SCAN was typically 30 to 50% narrower than HSE06's, which may itself be too wide.", "With spin–orbit coupling a gap in r²SCAN is usually too narrow, so it needn't be nearer the real one than the gap without."], "structure": {"cell": {"a": 9.032}, "sites": [["K", "8c", 0.25, 0.25, 0.25], ["Tl", "4a", 0, 0, 0], ["Rh", "4b", 0.5, 0.5, 0.5], ["F", "24e", 0.2806, 0, 0]], "relaxed_in": "r²SCAN", "starting_structure": "a calculated one from the Materials Project"}, "values": {"r²SCAN_gap_without_the_coupling_eV": 2.59, "r²SCAN_gap_with_the_coupling_eV": 2.38, "valence_top_at": "X", "conduction_bottom_at": "L", "valence_split_off_energy_eV": 0.24, "valence_spin_splitting_meV": 0, "valence_spin_splitting_coefficient_α_eV_Å": 0, "conduction_spin_splitting_meV": 0, "conduction_spin_splitting_coefficient_α_eV_Å": 0}, "ground_state": {"method": "r²SCAN", "program": "dft", "energy_above_hull_meV_per_atom": 74, "magnetic_order": "none"}, "notes_on_the_results": {"notes": ["Without the coupling, the valence edge at W has three levels within 68 meV. With it, the second pair of levels there lies 220 meV lower than the first, and the third 269 meV lower. That fits one threefold level which the crystal field has split, with a split-off energy of 238 meV, though the levels' orbitals weren't examined. The coupling has the reverse of its sign in p orbitals, so papers often give this energy a minus sign.", "Without the coupling, the conduction edge isn't a threefold level that lies clear of the other bands, so it gets no split-off energy."]}, "run_times": {"this_property": ["r²SCAN+SOC single point with band energies (10 atoms, 4×4×4 k-mesh, with a search for the band edges over many further k-points): 4 s on 16 vCPUs (AMD EPYC)."]}}